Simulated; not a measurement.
{"formula": "Rb2ZrCl8", "space_group": "C2/m", "property": "spin–orbit splittings at the band edges", "method": {"name": "r²SCAN with spin–orbit coupling", "program": "dft", "known_error": "In our tests on 11 semiconductors with no atom heavier than tellurium, r²SCAN's split-off energies were typically 5% under the measured ones (in Carrier and Wei, arXiv:cond-mat/0403409), while its gaps are usually too narrow, and its spin splittings have had only one test against measurement (Sakano et al., arXiv:1205.3005)."}, "notes": ["The bands, and so the gap, were made self-consistent with spin–orbit coupling, with no atom moved.", "The crystal has an inversion, which with time reversal keeps every level twofold, so no band's spins are split.", "Coordinates of k are in the reciprocal axes of the conventional cell.", "The remaining notes are on the crystal's structure and ground state.", "The gap of a halide in r²SCAN+rVV10 is typically 25 to 35% too narrow, by our tests."], "caution": "The crystal's structure or ground state is in some doubt; see the notes after the results.", "structure": {"cell": {"a": 10.531, "b": 8.873, "c": 8.08, "beta": 113.04}, "sites": [["Rb", "4i", 0.2361, 0, 0.6227], ["Zr", "2a", 0, 0, 0], ["Cl", "4i", 0.2383, 0, 0.0141], ["Cl", "4i", 0.4234, 0, 0.3721], ["Cl", "8j", 0.0641, 0.1925, 0.242]], "relaxed_in": "r²SCAN+rVV10", "starting_structure": "a calculated one from the Alexandria database"}, "values": {"r²SCAN_gap_without_the_coupling_eV": 3.07, "r²SCAN_gap_with_the_coupling_eV": 3.07, "valence_top_at": "near k = (0.04, 0, 0.46)", "conduction_bottom_at": "zone-boundary point k = (1, 0, −0.5)", "valence_spin_splitting_meV": 0, "valence_spin_splitting_coefficient_α_eV_Å": 0, "conduction_spin_splitting_meV": 0, "conduction_spin_splitting_coefficient_α_eV_Å": 0}, "ground_state": {"method": "r²SCAN+rVV10", "program": "dft", "energy_above_hull_meV_per_atom": 70, "magnetic_order": "none"}, "notes_on_the_results": {"notes": ["Without the coupling, neither edge is a threefold level that lies clear of the other bands, so no split-off energy is given.", "The remaining notes are on the crystal's structure and ground state.", "The crystal's relaxation moved far from the starting structure."]}, "run_times": {"this_property": ["r²SCAN single point, 2 runs (11 atoms): 7 s (32 k-points) and 14 s (120 k-points) on 4 vCPUs (Intel Xeon).", "r²SCAN single point with band energies (11 atoms, 32 k-points, bands at 68 k-points): 12 s on 16 vCPUs (Intel Xeon).", "r²SCAN single point with band energies, 2 runs (11 atoms, 32 k-points): 14 s (bands at 9 k-points) and 16 s (bands at 38 k-points) on 4 vCPUs (Intel Xeon).", "r²SCAN+SOC single point with band energies (11 atoms, 32 k-points, with a search for the band edges over many further k-points): 16 s on 16 vCPUs (Intel Xeon).", "Together these used 11 vCPU-minutes."]}}